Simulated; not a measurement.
{"formula": "V3MoS6", "space_group": "P6_322", "property": "magnetic moments under pressure", "method": {"name": "r²SCAN, from cells of slightly less and more volume with the shape and atoms relaxed, at 0 K", "program": "dft", "known_error": "In our tests of r²SCAN on three strongly magnetic metals, the net moment's fall with pressure was within 12% of the measured one in two of them, but three times too small in YFe₂, and in 29 crystals whose d ln m/d ln V was 1 or more, another meta-GGA found no magnetic order in half, and typically differed by a factor of two in the rest."}, "notes": ["The remaining notes are on the crystal's structure and ground state.", "r²SCAN can give a metal moments that are too large, or that the real one lacks, and can choose the wrong order."], "caution": "The crystal's structure or ground state is in some doubt; see the notes after the results.", "values": {"log_moment_slope_with_log_volume": 9.03, "hydrostatic_bulk_modulus_GPa": 91.3}, "structure": {"cell": {"a": 5.575, "c": 12.04}, "sites": [["Mo", "2c", "1/3", "2/3", 0.25], ["V", "2a", 0, 0, 0], ["V", "4f", "1/3", "2/3", 0.5017], ["S", "12i", 0.0014, 0.334, 0.1212]], "relaxed_in": "r²SCAN", "starting_structure": "a guess, made by putting other elements into a known structure and scaling its cell"}, "ground_state": {"method": "r²SCAN", "program": "dft", "energy_above_hull_meV_per_atom": 183, "magnetic_order": "antiferromagnetic"}, "notes_on_the_results": {"notes": ["With 2% less and more volume (steps of 0.02 in ln V), and the shape and atoms relaxed, in the same magnetic order, the pressure changes by +1.97 and −1.68 GPa, which is a bulk modulus of 91.3 GPa. Each 1% of volume changes a by 0.36% and c by 0.27%.", "The integral of the spin density's size, which is 0.30 μB per atom, changes by −17.47% when squeezed and by +18.65% when stretched, so d ln m/d ln V is 9.03.", "The remaining notes are on the crystal's structure and ground state.", "The ground state's bands, in r²SCAN, touch or overlap only slightly, and that functional can close a real gap."]}, "run_times": {"this_property": ["r²SCAN relaxation in a fixed cell, 6 runs (40 atoms, 144 k-points, spin-polarised): from 90 s to 5.7 min (both of those: 3 steps) on 16 vCPUs, summing to 25 min."]}}